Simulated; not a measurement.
{"formula": "Ta4NiB", "space_group": "P4/mcc", "property": "electric field gradients and quadrupole couplings", "method": {"name": "r²SCAN", "program": "our DFT code", "known_error": "In our tests on 74 crystals, 83 quadrupole couplings of various elements lay typically 10% from the measured ones, and within 25% four times in five, though small ones can be far off."}, "notes": ["The gradients are for atoms at rest. Vzz is the tensor's principal value of largest size. A coupling is the size of eQVzz/h, for the isotope's tabulated quadrupole moment Q (Stone, IAEA, INDC(NDS)-0833, 2021).", "Spin–orbit coupling is left out, which can move the gradients at and beside Ta. In our tests it moved some heavy elements' by next to nothing, and Bi's in Bi₂Se₃ by over half.", "The gradient at Ni is less sure than the known error says. In our repeats of gradients over 0.3 × 10²¹ V/m² that passed our other checks, our DFT code's and VASP's sizes differed by over a quarter at 17 of 48 sites of Ni and 12 of 44 of Ir, against 4% of all others."], "caution": "Some of these results are doubtful; see the notes after them.", "values": {"sites": {"Ta": {"Vzz_1e21_V_per_m2": 11.0, "asymmetry": 0.37, "isotope": "181Ta", "quadrupole_coupling_size_MHz": 846, "highest_NQR_line_MHz": 179}, "Ni": {"Vzz_1e21_V_per_m2": 1.36, "asymmetry": 0.0, "isotope": "61Ni", "quadrupole_coupling_size_MHz": 5.31, "highest_NQR_line_MHz": 2.66}, "B": {"Vzz_1e21_V_per_m2": 1.2, "asymmetry": 0.0, "Vzz_axis": "along c (towards a neighbouring B)", "isotope": "11B", "quadrupole_coupling_size_MHz": 1.18, "highest_NQR_line_MHz": 0.591}}}, "structure": {"cell": {"a": 5.976, "c": 4.868}, "sites": [["Ta", "8m", 0.174, 0.3503, 0], ["Ni", "2a", 0, 0, 0.25], ["B", "2c", 0.5, 0.5, 0.25]], "relaxed_in": "r²SCAN", "starting_structure": "a calculated one, made by putting other elements into a structure from the Materials Project or the Crystallography Open Database and relaxing it with the learned potential PET-OMat"}, "ground_state": {"method": "r²SCAN", "program": "our DFT code", "energy_above_hull_meV_per_atom": 31, "magnetic_order": "none"}, "notes_on_the_results": {"notes": ["By Löwdin's projections, B's p orbital along the axis of Vzz holds 0.76 electrons, and the two across it 1.00 each on average. These counts move charge from anions to cations, so they compare only between sites with like neighbours, and to about 0.03 electron. In our tests such counts followed large changes of a gradient, but not always those of about 10%.", "At Ta and Ni, a coarser mesh of k-points may change the gradient by up to a quarter, or by 0.04 × 10²¹ V/m² where it is small."]}, "run_times": {"this_property": ["Our DFT code, r²SCAN single point with electric field gradients (12 atoms, 1,134 k-points): 11 s on 16 vCPUs (AMD EPYC).", "Our DFT code, r²SCAN single point with electric field gradients (12 atoms, 490 k-points): 19 s on 4 vCPUs (AMD EPYC).", "Our DFT code, r²SCAN single point (12 atoms, 490 k-points): 25 s on 4 vCPUs (AMD EPYC).", "Together these used 5.9 vCPU-minutes."]}}